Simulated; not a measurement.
{"formula": "LiBaLuSe3", "space_group": "Cmcm", "property": "effective masses", "method": {"name": "r²SCAN+rVV10 without spin–orbit coupling or phonons, as the bare bands' conductivity masses, averaged over each edge's carriers at 300 K", "program": "The DFT code and BoltzTraP2 26.3.1", "known_error": "In our tests against HSE06 with spin–orbit coupling, r²SCAN's mean masses were 8% off for the electrons of 12 semiconductors and 13% off for the holes of nine, which were mostly too light."}, "notes": ["A carrier's mass is the harmonic mean over directions.", "The distance to the next band is the least at one k-point, among the states within 0.1 eV of the edge.", "Coordinates of k are in the reciprocal axes of the conventional cell.", "The remaining notes are on the crystal's structure and ground state.", "The gap in r²SCAN+rVV10 is typically 20 to 30% too narrow, by our tests."], "structure": {"cell": {"a": 4.183, "b": 13.866, "c": 10.485}, "sites": [["Li", "4c", 0, 0.4698, 0.25], ["Ba", "4c", 0, 0.7463, 0.25], ["Lu", "4a", 0, 0, 0], ["Se", "4c", 0, 0.0668, 0.25], ["Se", "8f", 0, 0.3678, 0.0551]], "relaxed_in": "r²SCAN+rVV10", "starting_structure": "a calculated one, made by putting other elements into a structure from the Materials Project or the Crystallography Open Database and relaxing it with the learned potential PET-OMat"}, "values": {"electron_mass_mₑ": 0.45, "electron_masses_by_direction_mₑ": {"along a": 0.28, "along b": 0.55, "along c": 0.77}, "electron_density_of_states_mass_mₑ": 0.48, "effective_density_of_conduction_states_at_300_K_per_cm3": 8.5e+18, "conduction_bottom_at": "zone-boundary point k = (0, 1, 0)", "distance_to_the_next_conduction_band_eV": 0.68, "hole_mass_mₑ": 0.68, "hole_masses_by_direction_mₑ": {"along c": 0.4, "along a": 1.0, "along b": 1.2}, "hole_density_of_states_mass_mₑ": 0.9, "effective_density_of_valence_states_at_300_K_per_cm3": 2.1e+19, "valence_top_at": "Γ", "distance_to_the_next_valence_band_eV": 0.0}, "ground_state": {"method": "r²SCAN+rVV10", "program": "dft", "energy_above_hull_meV_per_atom": 0, "magnetic_order": "none"}, "run_times": {"this_property": ["r²SCAN+rVV10 single point with band energies, 6 runs (12 atoms, 48 k-points): from 5 s (bands at 42 k-points) to 26 s (bands at 218 k-points) on 16 vCPUs, summing to 86 s.", "BoltzTraP2, band interpolation and Boltzmann transport (12 atoms, 6 bands, 601 irreducible k-points): 13 s on 4 vCPUs (AMD EPYC).", "Together these used 24 vCPU-minutes."]}}